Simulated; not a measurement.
{"series": "Co(CO)3(NO)* → Co(CO)3* + NO*, on the clean faces of conductors", "what_changes": "the face", "about": "These values are gathered from the members' own records, and the series may have further members that aren't given here. A pair of members is compared in the methods that have both. The methods disagree on it if two put it in opposite orders, each by more than any stated margin, and it's otherwise too close to tell if one is within that margin. Signs are counted likewise. A percentage is null where the mean size is within the margin. Agreement between methods doesn't show that they're right.", "quantities": [{"quantity": "the reaction's energy, in eV", "methods_and_checks": ["Plane-wave PAW DFT. rev-vdW-DF2 made the structures and vibrations, from starts that learned potentials proposed, and r²SCAN+rVV10, optB88-vdW and RPBE are single points on those structures. optB88-vdW is close kin to rev-vdW-DF2, so their agreement shows little, and RPBE has no dispersion, so it binds large fragments too weakly. A star marks what is adsorbed. Each fragment is alone in its cell on a clean face, where a film that grows is crowded and rough. Energies are electronic, with no zero-point energy unless they say so. Against 9 binding energies of H, O and small molecules on Ru, Rh and Ir, derived from measurements, the mean absolute error was 0.33 eV (29% of the mean size) in rev-vdW-DF2, 0.49 (43%) in r²SCAN+rVV10, 0.33 (29%) in optB88-vdW and 0.29 (25%) in RPBE. In rev-vdW-DF2, all of them were too strong. RPBE's error is mostly that of NH₃ and two alkanes, which it binds too weakly or not at all. In rev-vdW-DF2, 7 differences between them of over 0.2 eV (0.61 on average) were 25% off, and 100% had the right sign. So rev-vdW-DF2 missed our pass mark (0.2 eV and 25%, with differences under 50% off and 85% right in sign). Trends between faces are barely tested. No measured case had a halogen, a precursor or a large ligand, or was on Mo or a compound. In all 26 whole reactions that were checked against tabulated enthalpies (of metal halides, carbonyls and RuO₄), all four methods put the way from the gaseous precursor to the film too far uphill, by a mean 1.6 to 1.9 eV a molecule (47% to 57% of the mean size). Their spread doesn't show this error, and how it's shared among the steps is unknown."], "members": [{"member": "Co(0001)", "note": "Co(CO)3(NO)* has a ligand that touches its Co only by another atom than the usual N, which is 2.54 Å away. Co(CO)3* has a ligand that touches its Co only by another atom than the usual C, which is 2.59 Å away. Co(CO)3* has a ligand that touches its Co only by another atom than the usual C, which is 2.38 Å away.", "rev-vdW-DF2": -0.21, "r²SCAN+rVV10": -0.31, "optB88-vdW": -0.2, "RPBE": -0.29}, {"member": "CoAl(110)", "rev-vdW-DF2": -0.86, "r²SCAN+rVV10": -0.86, "optB88-vdW": -0.71, "RPBE": -1.07}, {"member": "CoSi(100)", "note": "Co(CO)3(NO)* has a pose 0.45 eV lower in rev-vdW-DF2 that counts as broken, though its Co–C distance is only 2.57 Å, so its energy depends on where a bond is taken to end.", "rev-vdW-DF2": -1.47, "r²SCAN+rVV10": -1.44, "optB88-vdW": -1.39, "RPBE": -1.76}, {"member": "CoSi₂(110)", "note": "Co(CO)3(NO)* has a ligand that touches its Co only by another atom than the usual N, which is 2.76 Å away. Co(CO)3(NO)* is 0.16 eV higher in rev-vdW-DF2 in the lowest pose found with no bond past the usual limit.", "rev-vdW-DF2": -0.41, "r²SCAN+rVV10": -0.42, "optB88-vdW": -0.39, "RPBE": -0.86}, {"member": "CoSi₂(111)", "note": "Co(CO)3(NO)* is taken as it lands from the gas, with no full bond from its Co to the slab. A form with one may be much lower, and may be the one in which it lands on another face.", "rev-vdW-DF2": -1.33, "r²SCAN+rVV10": -1.46, "optB88-vdW": -1.27, "RPBE": -0.56}], "agreement": {"margin": 0.05, "all methods but RPBE": {"on_each_member's_sign": {"agree": 5, "disagree": 0}, "on_each_pair's_order": {"agree": 9, "disagree": 0, "too_close_to_tell": 1}}, "all methods": {"on_each_member's_sign": {"agree": 5, "disagree": 0}, "on_each_pair's_order": {"agree": 7, "disagree": 2, "too_close_to_tell": 1}}, "r²SCAN+rVV10 against rev-vdW-DF2": {"on_each_member's_sign": {"agree": 5, "disagree": 0}, "on_each_pair's_order": {"agree": 9, "disagree": 0, "too_close_to_tell": 1}, "mean_difference": -0.042, "mean_absolute_difference_as_percent_of_the_mean_size": 6.3, "mean_absolute_difference_in_changes_between_members_as_percent_of_their_mean_size": 12.2}, "optB88-vdW against rev-vdW-DF2": {"on_each_member's_sign": {"agree": 5, "disagree": 0}, "on_each_pair's_order": {"agree": 10, "disagree": 0}, "mean_difference": 0.064, "mean_absolute_difference_as_percent_of_the_mean_size": 7.5, "mean_absolute_difference_in_changes_between_members_as_percent_of_their_mean_size": 9.9}, "RPBE against rev-vdW-DF2": {"on_each_member's_sign": {"agree": 5, "disagree": 0}, "on_each_pair's_order": {"agree": 8, "disagree": 2}, "mean_difference": -0.052, "mean_absolute_difference_as_percent_of_the_mean_size": 42.1, "mean_absolute_difference_in_changes_between_members_as_percent_of_their_mean_size": 77.0}}}, {"quantity": "the barrier, as the rise from the reactants to the highest of them, the top and the products, in eV", "methods_and_checks": ["Plane-wave PAW DFT. rev-vdW-DF2 made the structures and vibrations, from starts that learned potentials proposed, and r²SCAN+rVV10, optB88-vdW and RPBE are single points on those structures. optB88-vdW is close kin to rev-vdW-DF2, so their agreement shows little, and RPBE has no dispersion, so it binds large fragments too weakly. A star marks what is adsorbed. Each fragment is alone in its cell on a clean face, where a film that grows is crowded and rough. Energies are electronic, with no zero-point energy unless they say so. Against 15 barriers of small molecules on Ru, Rh, Ir and NiAl, derived from measurements (three are those of functionals that match molecular beams, one of them RPBE), the mean absolute error was 0.41 eV (46% of the mean size) in rev-vdW-DF2, 0.50 (55%) in r²SCAN+rVV10, 0.35 (39%) in optB88-vdW and 0.16 (18%) in RPBE. On average rev-vdW-DF2 put the 7 from the gas 0.56 eV (77%) too low, the 5 splittings on the surface 0.29 eV (31%) too low and the 3 recombinations 0.28 eV (22%) too high. In rev-vdW-DF2, 29 differences between them of over 0.2 eV (0.87 on average) were 58% off, and 86% had the right sign. So rev-vdW-DF2 missed our pass mark (0.2 eV and 25%, with differences under 50% off and 85% right in sign). RPBE met it. Trends between faces are barely tested. No measured case had a halogen, a precursor or a large ligand, or was on Mo or a silicide. In all 26 whole reactions that were checked against tabulated enthalpies (of metal halides, carbonyls and RuO₄), all four methods put the way from the gaseous precursor to the film too far uphill, by a mean 1.6 to 1.9 eV a molecule (47% to 57% of the mean size). Their spread doesn't show this error, and how it's shared among the steps is unknown."]}]}